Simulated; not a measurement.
{"formula": "Sc2Ru4Ga3", "space_group": "C2/m", "property": "relaxed structure and formation energy", "method": {"name": "r²SCAN", "program": "dft", "known_error": "On alloys and other crystals with few anions or none in our tests, it missed measured formation enthalpies by 0.05 eV per atom and volumes by 1.5% on average. Its competing phases and elements may have used any of our builds. Put on one zero, their energies agreed within 0.13 meV per atom in nine of ten, but about one magnetic run in fifty ended in another state."}, "notes": ["The hull is built from a list of measured and predicted phases of these elements, in the same method. Most of those were relaxed by a learned potential and then loosely by DFT, which in a few left the potential's cell as it was.", "In our tests the cohesive energies of 22 transition metals missed by 0.4 eV per atom on average, and a compound carries its elements' errors in proportion.", "The states at the Fermi level are averaged over about 0.1 eV.", "A label such as Ru1 counts that element's sites, in the structure's order.", "The formation energy is relative to hcp Sc (ferromagnetic in r²SCAN, unlike the real metal; the moments lower that metal by about 40 meV per Sc atom), hcp Ru and α-Ga.", "Our list of phases has no other structure of this formula, so none was compared."], "values": {"formation_energy_eV_per_atom": -0.504, "energy_above_hull_meV_per_atom": 43, "cohesive_energy_eV_per_atom": 5.14, "band_gap_eV": 0.0, "states_at_fermi_level_per_eV_per_atom": 0.35, "unenhanced_sommerfeld_coefficient_mJ_per_K2_per_mol_of_atoms": 0.82, "density_g_per_cm3": 8.58, "volume_Å3_per_atom": 15.12, "magnetic_order": "none", "dimensions_of_bonding": 3, "is_polar": false, "nearest_neighbours_Å": {"Ga–Ga": 2.46, "Ru–Ru": 2.46, "Ru–Ga": 2.48, "Sc–Ru": 2.63}, "neighbours": {"Sc": "7 Ru at 2.63 to 2.83 Å and 7 Ga at 2.88 to 3.22 Å", "Ru1": "3 Ru (1 at 2.46 and 2 at 3.20 Å), 6 Ga at 2.50 to 2.87 Å and 3 Sc (2 at 2.75 and 1 at 2.83 Å)", "Ru2": "4 Ga (1 at 2.48, 2 at 2.66 and 1 at 2.78 Å), 4 Sc (1 at 2.63, 2 at 2.73 and 1 at 2.74 Å) and 5 Ru (2 at 3.06, 1 at 3.11 and 2 at 3.20 Å)", "Ga1": "8 Ru (4 at 2.66, 2 at 2.78 and 2 at 2.84 Å) and 6 Sc (4 at 3.08 and 2 at 3.21 Å)", "Ga2": "3 Ga (1 at 2.46 and 2 at 3.17 Å), 6 Ru at 2.48 to 2.87 Å and 4 Sc (2 at 2.88, 1 at 2.96 and 1 at 3.22 Å)"}, "lowest_mixture_of_other_formulas": [{"formula": "ScRu3Ga2", "space_group": "P-3m1", "share_of_atoms": 0.667, "formation_energy_eV_per_atom": -0.488, "structure_is_by_analogy": true}, {"formula": "ScRuGa", "space_group": "P-62m", "share_of_atoms": 0.333, "formation_energy_eV_per_atom": -0.665, "structure_is_by_analogy": true}], "energy_above_that_mixture_meV_per_atom": 43}, "structure": {"cell": {"a": 7.904, "b": 4.331, "c": 8.019, "beta": 97.45}, "sites": [["Sc", "4i", 0.3093, 0, 0.7764], ["Ru", "4i", 0.0405, 0, 0.3571], ["Ru", "4i", 0.3494, 0, 0.1066], ["Ga", "2a", 0, 0, 0], ["Ga", "4i", 0.3584, 0, 0.4163]], "relaxed_in": "r²SCAN", "before_relaxation": {"source": "a calculated one from the Alexandria database", "space_group": "C2/m", "cell": {"a": 7.998, "b": 4.344, "c": 8.089, "beta": 97.48}, "sites": [["Sc", "4i", 0.309, 0, 0.7761], ["Ru", "4i", 0.0402, 0, 0.356], ["Ru", "4i", 0.3504, 0, 0.1064], ["Ga", "2a", 0, 0, 0], ["Ga", "4i", 0.3574, 0, 0.4175]]}}, "notes_on_the_results": {"notes": ["DFT reaches this structure both by itself and after a learned potential has taken the relaxation's first steps. No distortion of lower symmetry was looked for, except any that an order of spins or orbitals brings, so the crystal may be unstable against one.", "No lower state came from starting with parallel or opposed spins."]}, "run_times": {"relaxation_and_ground_state": ["The learned potential PET-MAD, first guess at the structure, which DFT may not use (9 atoms): 11 s on 4 vCPUs (AMD EPYC).", "r²SCAN single point, 3 runs (9 atoms): from 12 s to 13 s (both of those: 72 k-points, spin-polarised) on 4 vCPUs (AMD EPYC), summing to 37 s.", "r²SCAN single point, 9 runs: from 7 s (9 atoms, 256 k-points, spin-polarised, light settings) to 29 s (18 atoms, 128 k-points, spin-polarised, light settings) on 16 vCPUs (AMD EPYC), summing to 2.0 min.", "r²SCAN relaxation (9 atoms, 300 k-points, 7 steps): 15 s on 16 vCPUs (AMD EPYC).", "r²SCAN relaxation (9 atoms, 108 k-points, 5 steps): 14 s on 4 vCPUs (AMD EPYC).", "r²SCAN single point with band energies (9 atoms, 324 k-points, bands at 458 k-points): 17 s on 16 vCPUs (AMD EPYC).", "Together these used 45 vCPU-minutes."]}}